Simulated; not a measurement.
{"formula": "Rb4Cd3F10", "space_group": "I4/mmm", "property": "spin–orbit splittings at the band edges", "method": {"name": "r²SCAN with spin–orbit coupling", "program": "dft", "known_error": "In our tests on 11 semiconductors with no atom heavier than tellurium, r²SCAN's split-off energies were typically 5% under the measured ones (in Carrier and Wei, arXiv:cond-mat/0403409), while its gaps are usually too narrow, and its spin splittings have had only one test against measurement (Sakano et al., arXiv:1205.3005)."}, "notes": ["The bands, and so the gap, were made self-consistent with spin–orbit coupling, with no atom moved.", "The crystal has an inversion, which with time reversal keeps every level twofold, so no band's spins are split.", "Coordinates of k are in the reciprocal axes of the conventional cell.", "The remaining notes are on the crystal's structure and ground state.", "The gap of a halide in r²SCAN is typically 25 to 35% too narrow, by our tests."], "structure": {"cell": {"a": 4.416, "c": 31.458}, "sites": [["Rb", "4e", 0, 0, 0.2973], ["Rb", "4e", 0, 0, 0.4308], ["Cd", "2a", 0, 0, 0], ["Cd", "4e", 0, 0, 0.1407], ["F", "4c", 0, 0.5, 0], ["F", "4e", 0, 0, 0.0702], ["F", "4e", 0, 0, 0.2106], ["F", "8g", 0, 0.5, 0.1389]], "relaxed_in": "r²SCAN", "starting_structure": "a calculated one from the Alexandria database"}, "values": {"r²SCAN_gap_without_the_coupling_eV": 4.17, "r²SCAN_gap_with_the_coupling_eV": 4.16, "valence_top_at": "near k = (0.5, 0.5, 0.33)", "conduction_bottom_at": "Γ", "valence_spin_splitting_meV": 0, "valence_spin_splitting_coefficient_α_eV_Å": 0, "conduction_spin_splitting_meV": 0, "conduction_spin_splitting_coefficient_α_eV_Å": 0}, "ground_state": {"method": "r²SCAN", "program": "dft", "energy_above_hull_meV_per_atom": 0, "magnetic_order": "none"}, "notes_on_the_results": {"notes": ["Without the coupling, neither edge is a threefold level that lies clear of the other bands, so no split-off energy is given."]}, "run_times": {"this_property": ["r²SCAN+SOC single point with band energies (17 atoms, 25 k-points, with a search for the band edges over many further k-points): 11 s on 16 vCPUs (AMD EPYC)."]}}